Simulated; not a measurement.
{"formula": "CsHgIn2Br8", "space_group": "R-3", "property": "relaxed structure and formation energy", "method": {"name": "r²SCAN+rVV10", "program": "dft"}, "notes": ["A learned potential took the relaxation's first steps, and DFT finished it. No distortion of lower symmetry was looked for, except any that an order of spins or orbitals brings, so the crystal may be unstable against one.", "The values with spin–orbit coupling rest on a further run, with no atom moved and the spins started along c. All the others leave it out.", "The hull is built from a list of measured and predicted phases of these elements, in the same method. Most of those were relaxed by a learned potential and then loosely by DFT, which in a few left the potential's cell as it was.", "A label such as Br1 counts that element's sites, in the structure's order.", "The formation energy is relative to bcc Cs, solid Hg, fcc In and solid Br₂.", "Our list of phases has no other structure of this formula, so none was compared.", "Its gap is called direct or indirect in the zone of the magnetic cell, which is twice as large as the crystal's primitive cell and folds its bands.", "r²SCAN+rVV10 can choose the wrong magnetic order, or give one to a crystal that really has none."], "caution": "Some of these results are doubtful; see the notes after them.", "values": {"formation_energy_eV_per_atom": -1.016, "energy_above_hull_meV_per_atom": 111, "cohesive_energy_eV_per_atom": 2.57, "band_gap_eV": 0.41, "gap_is_direct": false, "least_direct_gap_eV": 0.52, "density_g_per_cm3": 4.72, "volume_Å3_per_atom": 35.28, "magnetic_order": "antiferromagnetic", "kind_of_order_is_decided_in_this_method": true, "net_moment_μB_per_formula_unit": 0.0, "formation_energy_with_spin_orbit_eV_per_atom": -1.009, "band_gap_with_spin_orbit_eV": 0.4, "dimensions_of_bonding": 3, "is_polar": false, "nearest_neighbours_Å": {"In–Br": 2.52, "Hg–Br": 3.08, "Cs–Br": 3.82}, "neighbours": {"Cs": "12 Br (6 at 3.82 and 6 at 4.08 Å) [CsBr₁₂ cuboctahedron]", "Hg": "6 Br at 3.08 Å [HgBr₆ octahedron]", "In": "4 Br (1 at 2.52 and 3 at 2.53 Å) [InBr₄ tetrahedron]", "Br1": "1 In at 2.52 Å and 3 Cs at 4.08 Å", "Br2": "1 In at 2.53 Å, 1 Hg at 3.08 Å (In–Br–Hg 117°) and 1 Cs at 3.82 Å"}, "lowest_mixture_of_other_formulas": [{"formula": "InBr3", "space_group": "C2/m", "share_of_atoms": 0.444, "formation_energy_eV_per_atom": -1.007, "structure_is_from": "the Materials Project"}, {"formula": "Cs3In2Br9", "space_group": "P6_3/mmc", "share_of_atoms": 0.389, "formation_energy_eV_per_atom": -1.537, "structure_is_from": "Alexandria"}, {"formula": "HgBr", "space_group": "I4/mmm", "share_of_atoms": 0.167, "formation_energy_eV_per_atom": -0.492, "structure_is_from": "the Materials Project"}], "energy_above_that_mixture_meV_per_atom": 111}, "structure": {"cell": {"a": 7.064, "c": 29.389}, "sites": [["Cs", "3a", 0, 0, 0], ["Hg", "3b", 0, 0, 0.5], ["In", "6c", 0, 0, 0.2524], ["Br", "6c", 0, 0, 0.3381], ["Br", "18f", 0.0147, 0.3092, 0.8923]], "relaxed_in": "r²SCAN+rVV10", "before_relaxation": {"source": "a calculated one from the Alexandria database", "space_group": "R-3", "cell": {"a": 7.273, "c": 31.481}, "sites": [["Cs", "3a", 0, 0, 0], ["Hg", "3b", 0, 0, 0.5], ["In", "6c", 0, 0, 0.2505], ["Br", "6c", 0, 0, 0.3314], ["Br", "18f", 0.0122, 0.3192, 0.8925]]}}, "notes_on_the_results": {"notes": ["Through its 6 Br, Hg shares corners with 6 In. Through its 4 Br, In shares corners with 3 Hg. That count leaves out Cs.", "In r²SCAN+rVV10, a gap as narrow as this crystal's is often half the real one, or less."], "on_the_method": {"known_error": "On compounds with a large volume per atom in our tests, it missed measured formation enthalpies by 0.06 eV per atom and volumes by 1.7% on average. Its competing phases and elements may have used any of our builds. Put on one zero, their energies agreed within 0.13 meV per atom in nine of ten, but about one magnetic run in fifty ended in another state."}}, "run_times": {"relaxation_and_ground_state": ["The learned potential PET-MAD, first guess at the structure, which DFT may not use (12 atoms): 11 s on 4 vCPUs (AMD EPYC).", "r²SCAN+rVV10 single point, 2 runs (12 atoms): 5 s (49 k-points, light settings) and 6 s (25 k-points, spin-polarised) on 4 vCPUs (AMD EPYC).", "r²SCAN+rVV10 single point, 7 runs (spin-polarised, light settings): from 4 s (12 atoms, 49 k-points) to 14 s (24 atoms, 24 k-points) on 16 vCPUs, summing to 53 s.", "r²SCAN+rVV10 relaxation, 4 runs (spin-polarised): from 17 s (12 atoms, 256 k-points, 2 steps) to 82 s (24 atoms, 128 k-points, 2 steps) on 16 vCPUs (Intel Xeon), summing to 2.4 min.", "r²SCAN+rVV10 single point with band energies, 3 runs (24 atoms, spin-polarised): from 15 s (18 k-points, bands at 14 k-points) to 4.0 min (128 k-points, bands at 38 k-points) on 16 vCPUs, summing to 6.8 min.", "r²SCAN+rVV10+SOC single point with band energies (24 atoms, 18 k-points, bands at 14 k-points): 3.4 min on 16 vCPUs (Intel Xeon).", "Together these used 3.6 vCPU-hours."]}}